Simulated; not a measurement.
{"formula": "Cu3VS4", "space_group": "P-43m", "property": "the optical frequencies, with the atoms that move in each", "method": {"name": "lattice dynamics at Γ, starting from the crystal as relaxed in RPBE", "program": "our DFT code", "run_in": "RPBE", "as_run": ["Our DFT code calculated the vibrations at Γ by perturbation theory in RPBE, for the relaxed crystal."], "in_general": "The harmonic frequencies at the zone centre of the primitive cell are calculated in the ground state's own method and magnetic order, for a metal or an insulator. They leave out the longitudinal shift, anharmonicity and the rest of the zone, so they can't show that a crystal is stable. Against 15 or more crystals' measurements, r²SCAN's and HSE06's highest frequency was typically 2 or 3% off, more if soft. Our DFT code gives the force constants, or VASP the forces on displaced atoms, from which our own scripts take them. The scripts impose the crystal's symmetry and the acoustic sum rule, and find the modes."}, "notes": ["Our DFT code calculated the vibrations at Γ by perturbation theory in RPBE, for the relaxed crystal."], "structure": {"cell": {"a": 5.527}, "sites": [["Cu", "3c", 0, 0.5, 0.5], ["V", "1b", 0.5, 0.5, 0.5], ["S", "4e", 0.2675, 0.2675, 0.2675]], "relaxed_in": "RPBE", "starting_structure": "a measured one from the Crystallography Open Database"}, "values": {"lowest_optical_vibration_at_Γ_in_cm⁻¹": 89, "highest_vibration_at_Γ_without_the_longitudinal_shift_in_cm⁻¹": 428}, "notes_on_the_results": {"notes": ["Optical vibrations at Γ in cm⁻¹, each with the element that has the largest share of its kinetic energy: 89 (×3, 88% Cu), 141 (×3, 93% Cu), 190 (×3, 44% Cu), 234 (×3, 88% S), 267 (×3, 86% S), 284 (×2, 100% S), 380 (100% S), 428 (×3, 50% V). In a polar crystal these are the transverse frequencies.", "Each element's frequency in cm⁻¹, if one of its atoms moved in every primitive cell, all in step, with the other atoms held, as a root mean square over sites and directions: Cu 140, V 324 and S 279. The root mean square of all the frequencies at Γ, with the three acoustic ones as zero, is 244 cm⁻¹."]}, "run_times": {"this_calculation": ["Our DFT code, RPBE DFPT Γ-point phonons with their ground state (8 atoms, 128 k-points): 47 s on 4 vCPUs (AMD EPYC)."]}}